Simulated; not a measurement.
{"formula": "Y2ScNiCu2Al3", "space_group": "Amm2", "property": "plasma frequency and Fermi velocity", "method": {"name": "r²SCAN", "program": "The DFT code and BoltzTraP2 26.3.1", "known_error": "In our tests on 28 metals, its plasma frequencies missed the measured ones by 13% in the median and were mostly too high, most of all in the magnets Fe and FeSn, at 1.7 and 2.6 times the measured."}, "notes": ["BoltzTraP2 interpolated the bands from 1450 irreducible k-points. The sums over the Fermi surface are at 300 K, without spin–orbit coupling. The plasma frequency is Drude's, unscreened. All electrons are taken to have one mean free path λ, which isn't calculated. Correlations that make electrons heavier are left out."], "structure": {"cell": {"a": 3.808, "b": 12.179, "c": 6.968}, "sites": [["Y", "4d", 0, 0.2066, 0], ["Sc", "2a", 0, 0, 0.3848], ["Ni", "2a", 0, 0, 0.7842], ["Cu", "4e", 0.5, 0.158, 0.2961], ["Al", "2b", 0.5, 0, 0.031], ["Al", "4e", 0.5, 0.1139, 0.6703]], "relaxed_in": "r²SCAN", "starting_structure": "a calculated one from the Open Quantum Materials Database"}, "values": {"plasma_frequency_eV": 3.86, "rms_fermi_velocity_1e5_m_per_s": 3.61, "resistivity_times_mean_free_path_1e-16_ohm_m2": 13.0, "lowest_plasma_frequency_eV": 3.1, "highest_plasma_frequency_eV": 5.02, "resistivity_times_mean_free_path_along_best_axis_1e-16_ohm_m2": 8.19, "resistivity_times_mean_free_path_along_worst_axis_1e-16_ohm_m2": 18.8}, "ground_state": {"method": "r²SCAN", "program": "dft", "energy_above_hull_meV_per_atom": 16, "magnetic_order": "none"}, "notes_on_the_results": {"notes": ["The plasma frequency is 5.02 eV along a, 3.17 along c and 3.10 along b, with a root mean square of 3.86. On their own k-mesh, these sums have 0.79 states per eV and atom at the Fermi level.", "The resistivity times λ is 8.19 × 10⁻¹⁶ Ω m² along a, 18.0 along c and 18.8 along b, with a harmonic mean of 13.0."]}, "run_times": {"this_property": ["r²SCAN single point with band energies (9 atoms, 300 k-points, bands at 92 k-points): 28 s on 4 vCPUs (AMD EPYC).", "r²SCAN single point with band energies, 6 runs (9 atoms, 300 k-points): from 14 s (bands at 210 k-points) to 38 s (bands at 1,450 k-points) on 16 vCPUs (AMD EPYC), summing to 2.1 min.", "BoltzTraP2, band interpolation and Boltzmann transport, 4 runs (9 atoms, 6 bands): from 5 s (92 irreducible k-points) to 10 s (1,450 irreducible k-points) on 4 vCPUs (AMD EPYC), summing to 30 s.", "Together these used 38 vCPU-minutes."]}}